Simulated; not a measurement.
{"pair": "Na–Sn", "atomic_numbers": [11, 50], "series": ["Short-range repulsion between Na and another atom", "Short-range repulsion between Sn and another atom"], "about": "The energy of two neutral atoms as they're pushed together, over that of the separate atoms in the same method. It sets how an ion scatters and slows in plasma etching, sputtering and implantation. Each value is that of the lowest electronic state found with the nuclei at rest. A real collision can be too fast to stay in that state, and can eject electrons, and in a solid the neighbours change the last few eV.", "method": "All-electron calculations in PySCF, spin-unrestricted, with scalar relativity (spin-free X2C), Gaussian nuclei, density fitting and no spin–orbit coupling. The basis is Dyall's uncontracted all-electron triple-zeta one, to which we added even-tempered diffuse functions, and d and f functions in its gaps. It has no counterpoise correction. Of the functionals, r²SCAN is the main one, and only ωB97M-V has a term for dispersion.", "search": "At each distance r²SCAN searched the spins and the numbers of filled σ, π, δ and φ orbitals, in the like double-zeta basis, with real orbitals and the symmetry C2v. It moved one electron at a time, tried the neighbouring distances' configurations and orbitals, and tried opposite spins on the two atoms. The other methods ranked up to twelve of its configurations within 2 eV of its lowest, in that basis. Its own lowest few and each of theirs were then run in the triple-zeta basis, where each method gives its lowest. They all start from r²SCAN's orbitals, so they can miss a state that it puts higher or lacks, as where Hartree–Fock would part the two spins further, or slide into another of the same symmetry. No solution's stability was tested, so one may be a saddle point, and too high. For each free atom, up to eight within 2 eV were run in every method. A d-block atom was also run from every high-spin filling of its s and d orbitals, and of their hybrids. Under about 100 eV, Hartree–Fock then made a like search of its own for the pair, and gives the lower of its two results. MP2 and CCSD(T) weren't run on that search's states.", "correlated_methods": "CCSD(T) is unrestricted MP2 in the triple-zeta basis, plus the difference between CCSD(T) and MP2 in the double-zeta one, without its highest empty orbitals. For the pair it's the lowest over the configurations that are lowest in r²SCAN, ωB97M-V or MP2. A run with an amplitude over 0.6 has broken down, and isn't counted, for the pair or for an atom. CCSD(T) also needs the same Hartree–Fock determinant in both bases. So under 100 eV it isn't given where a jump in the difference between their MP2 correlation energies suggests otherwise, as at about 0.2% of points. MP2 and CCSD(T) correlate the outer 31 of the 61 electrons, and are given only at distances where a gap still lies between those and the rest. In MP2 tests of four heavy pairs that freeze shallow shells, that raised the repulsion by up to 4% at 20 to 110 eV, and by up to 16% at a few eV.", "formulas": "ZBL, Kr–C and Molière aren't calculations of this pair. They're the general screened Coulomb formulas that simulators of sputtering and implantation use, with the last two on Firsov's screening length, as in SDTrimSP's manual (Mutzke et al., report IPP 2019-02).", "numerical_checks": "A sample of 89 pairs was searched again, about twice as widely. Atoms with open d shells are the hardest to search, and there is one such atom in 39 of those pairs, and two in 14. Of the sample's 1845 distances, the second search was over 0.05 eV lower at 5 (at worst by 0.08 eV, for Mg–La at 2.2 Å, or 4% of its energy of 2.11 eV), and the first at 4 (at worst by 0.12 eV, for Br–Zr at 2 Å, or 7.1% of its energy of -1.67 eV). At 24 test geometries of 12 pairs, a much finer grid, exact integrals on the same density, and dropping fewer nearly dependent functions each moved r²SCAN's repulsion by at most 0.004 eV, and at most 0.7%.", "lab_check": "This sort of pair hasn't been checked against measurements, which we have only for pairs of noble gases. Pairs of noble gases missed our check against 26 curves of 14 pairs, which were fitted to the scattering of fast beams between 1954 and 1974, and mostly come from one review (Leonas, Sov. Phys. Usp. 15, 266 (1973)). At the middles of those curves, from 0.4 to 78 eV, r²SCAN's closest approach is off by a mean 5.4% (the mark was 5%, the signed mean is +3.7% and the worst 13%), CCSD(T)'s by 5.4% and the ZBL formula's by 9.7%. In its changes between pairs, of a mean 0.61 Å, r²SCAN is off by 21% (the mark was a third), with the right sign in 219 of the 222 over 0.1 Å.", "doubts": ["Some of these results are doubtful; see the notes after them."], "free_atoms_in_r²SCAN": {"Na": {"spin": 1, "highest_filled_level_eV": -3.11}, "Sn": {"spin": 2, "highest_filled_level_eV": -4.41}}, "energies_eV": [{"distance_Å": 0.2, "r²SCAN": 9926.7, "LDA": 9909.5, "PBE0": 9923.7, "ωB97M-V": 9927.6, "Hartree–Fock": 9937.6, "MP2": 9932.6, "CCSD(T)": 9932.9, "ZBL": 9929.0, "Kr–C": 9710.4, "Molière": 9433.5}, {"distance_Å": 0.25, "r²SCAN": 6106.8, "LDA": 6092.3, "PBE0": 6104.5, "ωB97M-V": 6107.5, "Hartree–Fock": 6115.8, "MP2": 6110.3, "CCSD(T)": 6110.9, "ZBL": 6134.8, "Kr–C": 6043.9, "Molière": 6000.7}, {"distance_Å": 0.3, "r²SCAN": 4034.1, "LDA": 4021.2, "PBE0": 4032.2, "ωB97M-V": 4034.8, "Hartree–Fock": 4042.4, "MP2": 4036.4, "CCSD(T)": 4037.1, "ZBL": 4011.1, "Kr–C": 3980.8, "Molière": 4076.6}, {"distance_Å": 0.35, "r²SCAN": 2815.0, "LDA": 2803.5, "PBE0": 2813.5, "ωB97M-V": 2815.9, "Hartree–Fock": 2823.7, "MP2": 2817.6, "CCSD(T)": 2818.1, "ZBL": 2735.0, "Kr–C": 2729.2, "Molière": 2899.1}, {"distance_Å": 0.4, "r²SCAN": 2012.6, "LDA": 2002.8, "PBE0": 2011.3, "ωB97M-V": 2013.3, "Hartree–Fock": 2020.1, "MP2": 2014.8, "CCSD(T)": 2015.1, "ZBL": 1927.0, "Kr–C": 1929.0, "Molière": 2130.0}, {"distance_Å": 0.45, "r²SCAN": 1452.0, "LDA": 1443.8, "PBE0": 1450.9, "ωB97M-V": 1452.6, "Hartree–Fock": 1458.0, "MP2": 1453.4, "CCSD(T)": 1453.7, "ZBL": 1394.1, "Kr–C": 1396.9, "Molière": 1602.5}, {"distance_Å": 0.5, "r²SCAN": 1065.1, "LDA": 1058.0, "PBE0": 1064.1, "ωB97M-V": 1065.6, "Hartree–Fock": 1070.4, "MP2": 1066.2, "CCSD(T)": 1066.4, "ZBL": 1030.8, "Kr–C": 1032.2, "Molière": 1227.0}, {"distance_Å": 0.6, "r²SCAN": 607.7, "LDA": 602.2, "PBE0": 607.0, "ωB97M-V": 608.2, "Hartree–Fock": 612.2, "MP2": 608.5, "CCSD(T)": 608.7, "ZBL": 593.1, "Kr–C": 591.6, "Molière": 746.6}, {"distance_Å": 0.7, "r²SCAN": 372.4, "LDA": 367.9, "PBE0": 371.8, "ωB97M-V": 372.8, "Hartree–Fock": 376.2, "MP2": 373.0, "CCSD(T)": 373.1, "ZBL": 359.5, "Kr–C": 356.9, "Molière": 469.9}, {"distance_Å": 0.8, "r²SCAN": 240.3, "LDA": 236.3, "PBE0": 239.8, "ωB97M-V": 240.7, "Hartree–Fock": 244.2, "MP2": 240.8, "CCSD(T)": 241.0, "ZBL": 226.5, "Kr–C": 223.8, "Molière": 302.7}, {"distance_Å": 0.9, "r²SCAN": 154.6, "LDA": 151.2, "PBE0": 154.3, "ωB97M-V": 154.9, "Hartree–Fock": 158.1, "MP2": 154.7, "CCSD(T)": 155.0, "ZBL": 147.0, "Kr–C": 144.5, "Molière": 198.2}, {"distance_Å": 1.0, "r²SCAN": 97.52, "LDA": 95.04, "PBE0": 97.41, "ωB97M-V": 97.74, "Hartree–Fock": 99.74, "MP2": 97.58, "CCSD(T)": 97.71, "ZBL": 97.74, "Kr–C": 95.52, "Molière": 131.5}, {"distance_Å": 1.1, "r²SCAN": 62.01, "LDA": 60.28, "PBE0": 62.08, "ωB97M-V": 62.33, "Hartree–Fock": 63.63, "MP2": 61.98, "CCSD(T)": 62.13, "ZBL": 66.33, "Kr–C": 64.25, "Molière": 88.12}, {"distance_Å": 1.2, "r²SCAN": 40.18, "LDA": 38.91, "PBE0": 40.33, "ωB97M-V": 40.59, "Hartree–Fock": 41.52, "MP2": 40.15, "CCSD(T)": 40.27, "ZBL": 45.82, "Kr–C": 43.82, "Molière": 59.55}, {"distance_Å": 1.3, "r²SCAN": 26.64, "LDA": 25.63, "PBE0": 26.84, "ωB97M-V": 27.04, "Hartree–Fock": 27.85, "MP2": 26.63, "CCSD(T)": 26.74, "ZBL": 32.16, "Kr–C": 30.21, "Molière": 40.52}, {"distance_Å": 1.4, "r²SCAN": 18.05, "LDA": 17.22, "PBE0": 18.27, "ωB97M-V": 18.43, "Hartree–Fock": 19.2, "MP2": 18.06, "CCSD(T)": 18.17, "ZBL": 22.9, "Kr–C": 21.01, "Molière": 27.74}, {"distance_Å": 1.5, "r²SCAN": 12.42, "LDA": 11.72, "PBE0": 12.65, "ωB97M-V": 12.78, "Hartree–Fock": 13.55, "MP2": 12.45, "CCSD(T)": 12.57, "ZBL": 16.53, "Kr–C": 14.72, "Molière": 19.09}, {"distance_Å": 1.6, "r²SCAN": 8.597, "LDA": 7.992, "PBE0": 8.823, "ωB97M-V": 8.936, "Hartree–Fock": 9.701, "MP2": 8.638, "CCSD(T)": 8.757, "ZBL": 12.08, "Kr–C": 10.37, "Molière": 13.19}, {"distance_Å": 1.8, "r²SCAN": 3.946, "LDA": 3.483, "PBE0": 4.14, "ωB97M-V": 4.236, "Hartree–Fock": 4.959, "MP2": 3.986, "CCSD(T)": 4.108, "ZBL": 6.675, "Kr–C": 5.22, "Molière": 6.374}, {"distance_Å": 2.0, "r²SCAN": 1.398, "LDA": 1.054, "PBE0": 1.565, "ωB97M-V": 1.648, "Hartree–Fock": 2.28, "MP2": 1.442, "CCSD(T)": 1.548, "ZBL": 3.832, "Kr–C": 2.665, "Molière": 3.118}, {"distance_Å": 2.2, "r²SCAN": -0.038, "LDA": -0.279, "PBE0": 0.118, "ωB97M-V": 0.194, "Hartree–Fock": 0.722, "MP2": 0.018, "CCSD(T)": 0.087, "ZBL": 2.271, "Kr–C": 1.376, "Molière": 1.54}, {"distance_Å": 2.4, "r²SCAN": -0.82, "LDA": -0.977, "PBE0": -0.664, "ωB97M-V": -0.585, "Hartree–Fock": -0.149, "MP2": -0.744, "CCSD(T)": -0.693, "ZBL": 1.381, "Kr–C": 0.717, "Molière": 0.768}], "closest_approach": {"about": "The turning point of a head-on collision with that energy in the centre-of-mass frame, by interpolating each method's energies.", "values": [{"energy_eV": 1, "distance_Å": {"r²SCAN": 2.045, "LDA": 2.006, "PBE0": 2.065, "ωB97M-V": 2.075, "Hartree–Fock": 2.157, "MP2": 2.05, "CCSD(T)": 2.062, "ZBL": 2.535, "Kr–C": 2.298, "Molière": 2.324}, "formulas'_errors_in_%_of_r²SCAN's_distance": {"ZBL": 24.0, "Kr–C": 12.4, "Molière": 13.6}, "of_the_methods_but_Hartree–Fock": {"spread_in_%_of_r²SCAN's_distance": 3.4, "against_ZBL": "all stop the atoms closer together"}}, {"energy_eV": 3, "distance_Å": {"r²SCAN": 1.861, "LDA": 1.831, "PBE0": 1.875, "ωB97M-V": 1.881, "Hartree–Fock": 1.935, "MP2": 1.864, "CCSD(T)": 1.873, "ZBL": 2.092, "Kr–C": 1.965, "Molière": 2.011}, "formulas'_errors_in_%_of_r²SCAN's_distance": {"ZBL": 12.4, "Kr–C": 5.5, "Molière": 8.0}, "of_the_methods_but_Hartree–Fock": {"spread_in_%_of_r²SCAN's_distance": 2.7, "against_ZBL": "all stop the atoms closer together"}}, {"energy_eV": 10, "distance_Å": {"r²SCAN": 1.559, "LDA": 1.542, "PBE0": 1.565, "ωB97M-V": 1.569, "Hartree–Fock": 1.591, "MP2": 1.56, "CCSD(T)": 1.563, "ZBL": 1.662, "Kr–C": 1.61, "Molière": 1.676}, "formulas'_errors_in_%_of_r²SCAN's_distance": {"ZBL": 6.6, "Kr–C": 3.3, "Molière": 7.5}, "of_the_methods_but_Hartree–Fock": {"spread_in_%_of_r²SCAN's_distance": 1.7, "against_ZBL": "all stop the atoms closer together"}}, {"energy_eV": 30, "distance_Å": {"r²SCAN": 1.27, "LDA": 1.262, "PBE0": 1.272, "ωB97M-V": 1.274, "Hartree–Fock": 1.281, "MP2": 1.27, "CCSD(T)": 1.271, "ZBL": 1.32, "Kr–C": 1.302, "Molière": 1.379}, "formulas'_errors_in_%_of_r²SCAN's_distance": {"ZBL": 3.9, "Kr–C": 2.5, "Molière": 8.6}, "of_the_methods_but_Hartree–Fock": {"spread_in_%_of_r²SCAN's_distance": 1.0, "against_ZBL": "all stop the atoms closer together"}}, {"energy_eV": 100, "distance_Å": {"r²SCAN": 0.994, "LDA": 0.989, "PBE0": 0.994, "ωB97M-V": 0.995, "Hartree–Fock": 0.999, "MP2": 0.995, "CCSD(T)": 0.995, "ZBL": 0.994, "Kr–C": 0.989, "Molière": 1.068}, "formulas'_errors_in_%_of_r²SCAN's_distance": {"ZBL": 0.0, "Kr–C": -0.6, "Molière": 7.4}, "of_the_methods_but_Hartree–Fock": {"spread_in_%_of_r²SCAN's_distance": 0.6, "against_ZBL": "they disagree on the sign"}}, {"energy_eV": 300, "distance_Å": {"r²SCAN": 0.749, "LDA": 0.745, "PBE0": 0.748, "ωB97M-V": 0.749, "Hartree–Fock": 0.752, "MP2": 0.749, "CCSD(T)": 0.749, "ZBL": 0.738, "Kr–C": 0.736, "Molière": 0.802}, "formulas'_errors_in_%_of_r²SCAN's_distance": {"ZBL": -1.4, "Kr–C": -1.7, "Molière": 7.1}, "of_the_methods_but_Hartree–Fock": {"spread_in_%_of_r²SCAN's_distance": 0.5, "against_ZBL": "all stop the atoms farther apart"}}, {"energy_eV": 1000, "distance_Å": {"r²SCAN": 0.511, "LDA": 0.509, "PBE0": 0.51, "ωB97M-V": 0.511, "Hartree–Fock": 0.511, "MP2": 0.511, "CCSD(T)": 0.511, "ZBL": 0.505, "Kr–C": 0.505, "Molière": 0.54}, "formulas'_errors_in_%_of_r²SCAN's_distance": {"ZBL": -1.1, "Kr–C": -1.0, "Molière": 5.8}, "of_the_methods_but_Hartree–Fock": {"spread_in_%_of_r²SCAN's_distance": 0.3, "against_ZBL": "all stop the atoms farther apart"}}, {"energy_eV": 3000, "distance_Å": {"r²SCAN": 0.3408, "LDA": 0.3403, "PBE0": 0.3408, "ωB97M-V": 0.3409, "Hartree–Fock": 0.3413, "MP2": 0.341, "CCSD(T)": 0.341, "ZBL": 0.3375, "Kr–C": 0.337, "Molière": 0.3447}, "formulas'_errors_in_%_of_r²SCAN's_distance": {"ZBL": -1.0, "Kr–C": -1.1, "Molière": 1.1}, "of_the_methods_but_Hartree–Fock": {"spread_in_%_of_r²SCAN's_distance": 0.2, "against_ZBL": "all stop the atoms farther apart"}}]}, "momentum_transfer_cross_section": {"about": "The classical scattering integral of 1 − cos θ over the impact area, at that energy in the centre-of-mass frame, by our own quadrature. A calculated curve counts only where it's positive, so the pair's attraction is left out. The nuclear stopping is the energy that the moving atom loses to one at rest, integrated over the impact area, and so is that area times half its loss in a head-on collision. It's for the elements' mean masses, and leaves out electronic stopping.", "values": [{"energy_eV": 100, "area_Å²": {"r²SCAN": 3.61, "LDA": 3.57, "PBE0": 3.61, "ωB97M-V": 3.62, "Hartree–Fock": 3.65, "MP2": 3.61, "CCSD(T)": 3.62, "ZBL": 3.7, "Kr–C": 3.66, "Molière": 4.21}, "formulas'_errors_in_%_of_r²SCAN's_area": {"ZBL": 2.5, "Kr–C": 1.2, "Molière": 16.6}, "nuclear_stopping": {"Na on Sn": {"energy_in_the_laboratory_eV": 119, "eV_Å²": {"r²SCAN": 117.0, "ZBL": 120.0}}, "Sn on Na": {"energy_in_the_laboratory_eV": 616, "eV_Å²": {"r²SCAN": 606.0, "ZBL": 621.0}}}}, {"energy_eV": 300, "area_Å²": {"r²SCAN": 2.18, "LDA": 2.16, "PBE0": 2.18, "ωB97M-V": 2.18, "Hartree–Fock": 2.2, "MP2": 2.18, "CCSD(T)": 2.18, "ZBL": 2.11, "Kr–C": 2.1, "Molière": 2.49}, "formulas'_errors_in_%_of_r²SCAN's_area": {"ZBL": -3.0, "Kr–C": -3.6, "Molière": 14.1}, "nuclear_stopping": {"Na on Sn": {"energy_in_the_laboratory_eV": 358, "eV_Å²": {"r²SCAN": 212.0, "ZBL": 206.0}}, "Sn on Na": {"energy_in_the_laboratory_eV": 1849, "eV_Å²": {"r²SCAN": 1100.0, "ZBL": 1060.0}}}}, {"energy_eV": 1000, "area_Å²": {"r²SCAN": 1.06, "LDA": 1.05, "PBE0": 1.06, "ωB97M-V": 1.06, "Hartree–Fock": 1.07, "MP2": 1.06, "CCSD(T)": 1.06, "ZBL": 1.04, "Kr–C": 1.04, "Molière": 1.21}, "formulas'_errors_in_%_of_r²SCAN's_area": {"ZBL": -2.3, "Kr–C": -2.3, "Molière": 14.4}, "nuclear_stopping": {"Na on Sn": {"energy_in_the_laboratory_eV": 1194, "eV_Å²": {"r²SCAN": 344.0, "ZBL": 336.0}}, "Sn on Na": {"energy_in_the_laboratory_eV": 6164, "eV_Å²": {"r²SCAN": 1780.0, "ZBL": 1740.0}}}}, {"energy_eV": 3000, "area_Å²": {"r²SCAN": 0.502, "LDA": 0.5, "PBE0": 0.502, "ωB97M-V": 0.502, "Hartree–Fock": 0.503, "MP2": 0.502, "CCSD(T)": 0.502, "ZBL": 0.488, "Kr–C": 0.488, "Molière": 0.536}, "formulas'_errors_in_%_of_r²SCAN's_area": {"ZBL": -2.8, "Kr–C": -2.8, "Molière": 6.7}, "nuclear_stopping": {"Na on Sn": {"energy_in_the_laboratory_eV": 3581, "eV_Å²": {"r²SCAN": 489.0, "ZBL": 475.0}}, "Sn on Na": {"energy_in_the_laboratory_eV": 18491, "eV_Å²": {"r²SCAN": 2520.0, "ZBL": 2450.0}}}}]}, "electronic_states": {"about": "In r²SCAN. The screening is the energy as a share of the bare nuclei's repulsion. The spin is the excess of electrons with one spin over those with the other, or 2S. Where S² is well over S(S + 1), the determinant mixes several spin states, and its spin needn't be the true ground state's. Other methods' spins are given where their lowest configuration's differs. A dipole is positive if the second atom's end is. The next configuration's energy is over the lowest's, and is given only where one that was run lies within 1 eV. It has to differ in its numbers of σ, π, δ or φ electrons, or of doubly filled orbitals.", "values": [{"distance_Å": 0.2, "screening": 0.251, "electrons": "24 σ, 28 π, 9 δ", "spin": 1, "S²": 0.75, "highest_filled_level_eV": -0.91, "dipole_D": -1.36, "starts_tried": 7}, {"distance_Å": 0.25, "screening": 0.193, "electrons": "24 σ, 28 π, 9 δ", "spin": 1, "S²": 0.75, "highest_filled_level_eV": -1.46, "dipole_D": -2.13, "starts_tried": 8}, {"distance_Å": 0.3, "screening": 0.153, "electrons": "25 σ, 28 π, 8 δ", "spin": 1, "S²": 0.75, "highest_filled_level_eV": -3.85, "dipole_D": 1.27, "starts_tried": 5}, {"distance_Å": 0.35, "screening": 0.124, "electrons": "25 σ, 28 π, 8 δ", "spin": 1, "S²": 0.75, "highest_filled_level_eV": -6.04, "dipole_D": -0.27, "starts_tried": 6}, {"distance_Å": 0.4, "screening": 0.102, "electrons": "25 σ, 28 π, 8 δ", "spin": 1, "S²": 0.76, "highest_filled_level_eV": -6.37, "dipole_D": 0.02, "starts_tried": 6}, {"distance_Å": 0.45, "screening": 0.0825, "electrons": "25 σ, 28 π, 8 δ", "spin": 1, "S²": 0.76, "highest_filled_level_eV": -5.83, "dipole_D": 0.52, "starts_tried": 5}, {"distance_Å": 0.5, "screening": 0.0672, "electrons": "25 σ, 28 π, 8 δ", "spin": 1, "S²": 0.76, "highest_filled_level_eV": -5.29, "dipole_D": 1.26, "starts_tried": 5}, {"distance_Å": 0.6, "screening": 0.046, "electrons": "25 σ, 28 π, 8 δ", "spin": 1, "S²": 0.76, "highest_filled_level_eV": -4.92, "dipole_D": 2.0, "starts_tried": 5}, {"distance_Å": 0.7, "screening": 0.0329, "electrons": "25 σ, 28 π, 8 δ", "spin": 1, "S²": 0.76, "highest_filled_level_eV": -5.09, "dipole_D": 1.0, "starts_tried": 7}, {"distance_Å": 0.8, "screening": 0.0243, "electrons": "25 σ, 28 π, 8 δ", "spin": 1, "S²": 0.75, "highest_filled_level_eV": -5.56, "dipole_D": -2.8, "starts_tried": 9}, {"distance_Å": 0.9, "screening": 0.0176, "electrons": "26 σ, 27 π, 8 δ", "spin": 1, "S²": 0.76, "highest_filled_level_eV": -4.83, "dipole_D": -3.58, "spin_in_other_methods": {"Hartree–Fock": 3}, "next_configuration_eV": 0.4, "starts_tried": 12}, {"distance_Å": 1.0, "screening": 0.0123, "electrons": "26 σ, 27 π, 8 δ", "spin": 1, "S²": 0.76, "highest_filled_level_eV": -4.24, "dipole_D": -3.44, "spin_in_other_methods": {"Hartree–Fock": 3, "MP2": 3}, "next_configuration_eV": 0.07, "starts_tried": 11}, {"distance_Å": 1.1, "screening": 0.00861, "electrons": "27 σ, 26 π, 8 δ", "spin": 3, "S²": 3.75, "highest_filled_level_eV": -4.19, "dipole_D": -0.76, "spin_in_other_methods": {"LDA": 1, "ωB97M-V": 1}, "next_configuration_eV": 0.13, "starts_tried": 11}, {"distance_Å": 1.2, "screening": 0.00609, "electrons": "27 σ, 26 π, 8 δ", "spin": 3, "S²": 3.75, "highest_filled_level_eV": -4.14, "dipole_D": -0.99, "spin_in_other_methods": {"ωB97M-V": 1}, "next_configuration_eV": 0.24, "starts_tried": 11}, {"distance_Å": 1.3, "screening": 0.00437, "electrons": "27 σ, 26 π, 8 δ", "spin": 3, "S²": 3.75, "highest_filled_level_eV": -4.11, "dipole_D": -1.26, "next_configuration_eV": 0.32, "starts_tried": 12}, {"distance_Å": 1.4, "screening": 0.00319, "electrons": "27 σ, 26 π, 8 δ", "spin": 3, "S²": 3.75, "highest_filled_level_eV": -4.08, "dipole_D": -1.57, "next_configuration_eV": 0.39, "starts_tried": 11}, {"distance_Å": 1.5, "screening": 0.00235, "electrons": "27 σ, 26 π, 8 δ", "spin": 3, "S²": 3.75, "highest_filled_level_eV": -4.06, "dipole_D": -1.95, "next_configuration_eV": 0.47, "starts_tried": 11}, {"distance_Å": 1.6, "screening": 0.00174, "electrons": "27 σ, 26 π, 8 δ", "spin": 3, "S²": 3.75, "highest_filled_level_eV": -4.06, "dipole_D": -2.4, "next_configuration_eV": 0.58, "starts_tried": 12}, {"distance_Å": 1.8, "screening": 0.000897, "electrons": "27 σ, 26 π, 8 δ", "spin": 3, "S²": 3.75, "highest_filled_level_eV": -4.1, "dipole_D": -3.41, "next_configuration_eV": 0.87, "starts_tried": 12}, {"distance_Å": 2.0, "screening": 0.000353, "electrons": "27 σ, 26 π, 8 δ", "spin": 3, "S²": 3.75, "highest_filled_level_eV": -4.18, "dipole_D": -4.36, "starts_tried": 12}, {"distance_Å": 2.2, "screening": -1.07e-05, "electrons": "27 σ, 26 π, 8 δ", "spin": 3, "S²": 3.75, "highest_filled_level_eV": -4.08, "dipole_D": -5.13, "starts_tried": 12}, {"distance_Å": 2.4, "screening": -0.000248, "electrons": "27 σ, 26 π, 8 δ", "spin": 3, "S²": 3.75, "highest_filled_level_eV": -3.89, "dipole_D": -5.78, "next_configuration_eV": 0.86, "starts_tried": 13}]}, "convergence_with_the_basis": [{"distance_Å": 0.35, "r²SCAN_eV": {"double_zeta": 2844.3, "triple_zeta": 2815.0, "quadruple_zeta": 2810.6}, "triple_over_quadruple_in_%": 0.2}, {"distance_Å": 0.8, "r²SCAN_eV": {"double_zeta": 243.0, "triple_zeta": 240.3, "quadruple_zeta": 240.0}, "triple_over_quadruple_in_%": 0.1}, {"distance_Å": 1.3, "r²SCAN_eV": {"double_zeta": 26.85, "triple_zeta": 26.64, "quadruple_zeta": 26.61}, "triple_over_quadruple_in_%": 0.1}, {"distance_Å": 1.8, "r²SCAN_eV": {"double_zeta": 3.983, "triple_zeta": 3.946, "quadruple_zeta": 3.935}, "triple_over_quadruple_in_%": 0.3}], "against_VASP": {"about": "How close VASP's PAW files can come. These are other runs than those above: r²SCAN without spin and with Fermi smearing of 0.3 eV, for the pair and its atoms, so that both codes treat spin and occupations alike. The values are free energies. VASP had its PBE-made files, a cubic box of 11 Å and the stated cutoff. Its error is against PySCF with all electrons, and includes those of its frozen cores, its overlapping spheres, its cutoff and its box, and that of PySCF's basis. The box's reached 3.5% in tests with Cs, at 3 eV. VASP's error is given as a percentage only where the all-electron repulsion is over 3 eV. A null is a run that didn't converge or finish, as VASP's may not where its spheres overlap far.", "values": [{"distance_Å": 0.8, "all_electrons_eV": 240.6, "VASP_eV": {"Na and Sn at 400 eV": 24.18, "Na_pv and Sn_d at 400 eV": 94.71, "Na_sv_GW and Sn_sv_GW at 900 eV": 303.3}, "error_in_%": {"Na and Sn at 400 eV": -89.9, "Na_pv and Sn_d at 400 eV": -60.6, "Na_sv_GW and Sn_sv_GW at 900 eV": 26.0}}, {"distance_Å": 0.9, "all_electrons_eV": 154.5, "VASP_eV": {"Na and Sn at 400 eV": 20.0, "Na_pv and Sn_d at 400 eV": 50.19, "Na_sv_GW and Sn_sv_GW at 900 eV": 174.7}, "error_in_%": {"Na and Sn at 400 eV": -87.1, "Na_pv and Sn_d at 400 eV": -67.5, "Na_sv_GW and Sn_sv_GW at 900 eV": 13.1}}, {"distance_Å": 1.0, "all_electrons_eV": 97.37, "VASP_eV": {"Na and Sn at 400 eV": 17.23, "Na_pv and Sn_d at 400 eV": 29.66, "Na_sv_GW and Sn_sv_GW at 900 eV": 103.5}, "error_in_%": {"Na and Sn at 400 eV": -82.3, "Na_pv and Sn_d at 400 eV": -69.5, "Na_sv_GW and Sn_sv_GW at 900 eV": 6.3}}, {"distance_Å": 1.1, "all_electrons_eV": 61.95, "VASP_eV": {"Na and Sn at 400 eV": 15.14, "Na_pv and Sn_d at 400 eV": 21.39, "Na_sv_GW and Sn_sv_GW at 900 eV": 63.67}, "error_in_%": {"Na and Sn at 400 eV": -75.6, "Na_pv and Sn_d at 400 eV": -65.5, "Na_sv_GW and Sn_sv_GW at 900 eV": 2.8}}, {"distance_Å": 1.2, "all_electrons_eV": 40.2, "VASP_eV": {"Na and Sn at 400 eV": 13.28, "Na_pv and Sn_d at 400 eV": 18.09, "Na_sv_GW and Sn_sv_GW at 900 eV": 40.88}, "error_in_%": {"Na and Sn at 400 eV": -67.0, "Na_pv and Sn_d at 400 eV": -55.0, "Na_sv_GW and Sn_sv_GW at 900 eV": 1.7}}, {"distance_Å": 1.3, "all_electrons_eV": 26.72, "VASP_eV": {"Na and Sn at 400 eV": 11.48, "Na_pv and Sn_d at 400 eV": 16.05, "Na_sv_GW and Sn_sv_GW at 900 eV": 27.35}, "error_in_%": {"Na and Sn at 400 eV": -57.0, "Na_pv and Sn_d at 400 eV": -39.9, "Na_sv_GW and Sn_sv_GW at 900 eV": 2.4}}, {"distance_Å": 1.4, "all_electrons_eV": 18.17, "VASP_eV": {"Na and Sn at 400 eV": 9.685, "Na_pv and Sn_d at 400 eV": 13.88, "Na_sv_GW and Sn_sv_GW at 900 eV": 18.78}, "error_in_%": {"Na and Sn at 400 eV": -46.7, "Na_pv and Sn_d at 400 eV": -23.6, "Na_sv_GW and Sn_sv_GW at 900 eV": 3.4}}, {"distance_Å": 1.5, "all_electrons_eV": 12.6, "VASP_eV": {"Na and Sn at 400 eV": 7.947, "Na_pv and Sn_d at 400 eV": 11.4, "Na_sv_GW and Sn_sv_GW at 900 eV": 13.09}, "error_in_%": {"Na and Sn at 400 eV": -36.9, "Na_pv and Sn_d at 400 eV": -9.5, "Na_sv_GW and Sn_sv_GW at 900 eV": 3.8}}, {"distance_Å": 1.6, "all_electrons_eV": 8.854, "VASP_eV": {"Na and Sn at 400 eV": 6.331, "Na_pv and Sn_d at 400 eV": 8.845, "Na_sv_GW and Sn_sv_GW at 900 eV": 9.2}, "error_in_%": {"Na and Sn at 400 eV": -28.5, "Na_pv and Sn_d at 400 eV": -0.1, "Na_sv_GW and Sn_sv_GW at 900 eV": 3.9}}, {"distance_Å": 1.8, "all_electrons_eV": 4.362, "VASP_eV": {"Na and Sn at 400 eV": 3.636, "Na_pv and Sn_d at 400 eV": 4.576, "Na_sv_GW and Sn_sv_GW at 900 eV": 4.538}, "error_in_%": {"Na and Sn at 400 eV": -16.6, "Na_pv and Sn_d at 400 eV": 4.9, "Na_sv_GW and Sn_sv_GW at 900 eV": 4.0}}, {"distance_Å": 2.0, "all_electrons_eV": 1.903, "VASP_eV": {"Na and Sn at 400 eV": 1.69, "Na_pv and Sn_d at 400 eV": 1.97, "Na_sv_GW and Sn_sv_GW at 900 eV": 1.997}}]}, "notes_on_the_results": {"doubts": ["At 0.2 Å the outermost electron's level is bound by under 1 eV, if at all, so the basis may hold it too tightly."]}, "run_times": ["a free atom's levels in PySCF, in r²SCAN and then Hartree–Fock, to choose its frozen core, 2 runs (1 atoms): 3 to 9 s each on 16 vCPUs (AMD EPYC).", "all-electron runs of a free atom in PySCF: a search of its configurations in r²SCAN, and then LDA, PBE0, ωB97M-V, Hartree–Fock, MP2 and CCSD(T), 2 runs (1 atoms): 14 to 44 s each on 16 vCPUs (AMD EPYC).", "all-electron runs of the pair at each distance in PySCF: a search of its configurations in r²SCAN, and then LDA, PBE0, ωB97M-V, Hartree–Fock, MP2 and CCSD(T) (2 atoms): 1,910 s on 32 vCPUs (AMD EPYC).", "a search of the pair's configurations, in all-electron Hartree–Fock in PySCF (2 atoms): 370 s on 16 vCPUs (AMD EPYC).", "all-electron r²SCAN single points without spin in PySCF, of the pair and its atoms (2 atoms): 42 s on 16 vCPUs (AMD EPYC)."]}